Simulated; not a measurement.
{"formula": "NaBeH3", "space_group": "P2_1/c", "property": "orbital make-up of the electronic states", "method": {"name": "r²SCAN, with Löwdin's projections of the states", "program": "our DFT code", "known_error": "In our tests on 61 crystals, our DFT code and VASP agreed within 0.05 eV on a centre and 1 point on a share nine times in ten, but another choice of orbitals often changes a share by 10 to 60% of itself, and typically moves a centre by 0.1 eV, or by 0.3 for an early metal's d and 0.7 for a metal's p."}, "notes": ["Our DFT code projects the states on free atoms' orbitals, made orthogonal by Löwdin's method, and our own script averages over energy, so counts and shares are approximate.", "A shell's centre is the mean energy of the middle 80% of its filled states, over all its element's atoms, and its marks are the means around their 10% and 90% points. Its count includes its share of the bonds, so a formally empty shell has one too.", "Energies are from the valence-band top, and states are counted down to −12 eV. A shell may have gaps between its marks, so its centre is a mean and needn't be a level. Weight in a distant band can pull a mark far out, and the centre too.", "The shares of the highest filled and the lowest empty state are means over any states that are degenerate with them. Those within 0.3 eV can differ, since a flatter band nearby can outweigh that state.", "The remaining notes are on the crystal's structure and ground state.", "The gap in r²SCAN is typically 20 to 30% too narrow, by our tests."], "caution": "Some of these results are doubtful; see the notes after them.", "values": {"filled_shells": {"H 1s": {"electrons_per_atom": 1.2, "centre_eV": -1.58, "lower_mark_eV": -4.8, "upper_mark_eV": -0.3}}, "shares_within_0.3_eV_of_the_valence_band_top_percent": {"H 1s": 67, "the rest": 33}, "shares_within_0.3_eV_of_the_conduction_band_bottom_percent": {"H 1s": 7, "the rest": 93}, "shares_of_the_highest_filled_state_percent": {"H 1s": 68, "the rest": 32}, "shares_of_the_lowest_empty_state_percent": {"H 1s": 7, "the rest": 93}}, "structure": {"cell": {"a": 5.873, "b": 4.097, "c": 9.75, "beta": 113.81}, "sites": [["Na", "4e", 0.2357, 0.2348, 0.2139], ["Be", "4e", 0.35, 0.6442, 0.9923], ["H", "4e", 0.167, 0.7291, 0.8518], ["H", "4e", 0.3228, 0.7263, 0.1255], ["H", "4e", 0.3953, 0.2137, 0.4946]], "relaxed_in": "r²SCAN", "starting_structure": "a calculated one from the Alexandria database"}, "ground_state": {"method": "r²SCAN", "program": "our DFT code", "energy_above_hull_meV_per_atom": 12, "magnetic_order": "none"}, "notes_on_the_results": {"notes": ["The rest of the states lies in shells that aren't named, such as most elements' outer s, or in no orbital, as between the atoms. At the conduction-band bottom it is so large that the named shells are a poor description. Most metals' empty p shells aren't projected on, so their neighbours' counts and shares take in part of that weight.", "The remaining notes are on the crystal's structure and ground state.", "The crystal lies 12 meV per atom above another structure of this formula, one from our own calculations in space group P2_12_12_1."]}, "run_times": {"this_property": ["Our DFT code, r²SCAN single point with density of states (20 atoms, 90 k-points, 980-point k-mesh for the density of states): 9 s on 16 vCPUs (AMD EPYC)."]}}